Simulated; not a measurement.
{"formula": "Ti3In3Al2", "space_group": "P-62m", "property": "plasma frequency and Fermi velocity", "method": {"name": "r²SCAN", "program": "The DFT code and BoltzTraP2 26.3.1", "known_error": "In our tests on 28 metals, its plasma frequencies missed the measured ones by 13% in the median and were mostly too high, most of all in the magnets Fe and FeSn, at 1.7 and 2.6 times the measured."}, "notes": ["BoltzTraP2 interpolated the bands from 130 irreducible k-points. The sums over the Fermi surface are at 300 K, without spin–orbit coupling, averaged over magnetic domains. The plasma frequency is Drude's, unscreened. All electrons are taken to have one mean free path λ, which isn't calculated. Correlations that make electrons heavier are left out.", "These are the figures of the magnetic order that is given, and can change much with that order.", "The remaining notes are on the crystal's structure and ground state.", "r²SCAN can give a metal moments that are too large, or that the real one lacks, and can choose the wrong order."], "structure": {"cell": {"a": 7.442, "c": 3.096}, "sites": [["Ti", "3f", 0.4015, 0, 0], ["In", "3g", 0.7577, 0, 0.5], ["Al", "2d", "1/3", "2/3", 0.5]], "relaxed_in": "r²SCAN", "starting_structure": "a calculated one from the Alexandria database"}, "values": {"plasma_frequency_eV": 1.58, "rms_fermi_velocity_1e5_m_per_s": 1.67, "resistivity_times_mean_free_path_1e-16_ohm_m2": 35.4, "lowest_plasma_frequency_eV": 1.21, "highest_plasma_frequency_eV": 2.13, "resistivity_times_mean_free_path_along_best_axis_1e-16_ohm_m2": 20.2, "resistivity_times_mean_free_path_along_worst_axis_1e-16_ohm_m2": 56.5}, "ground_state": {"method": "r²SCAN", "program": "dft", "energy_above_hull_meV_per_atom": 79, "magnetic_order": "antiferromagnetic"}, "notes_on_the_results": {"notes": ["The plasma frequency is 1.21 eV in the ab plane and 2.13 along c, with a root mean square of 1.58. On their own k-mesh, these sums have 0.63 states per eV and atom at the Fermi level.", "The resistivity times λ is 56.5 × 10⁻¹⁶ Ω m² in the ab plane and 20.2 along c, with a harmonic mean of 35.4."]}, "run_times": {"this_property": ["r²SCAN single point with band energies, 3 runs (16 atoms, 512 k-points, spin-polarised): from 44 s (bands at 48 k-points) to 3.0 min (bands at 320 k-points) on 16 vCPUs, summing to 4.5 min.", "BoltzTraP2, band interpolation and Boltzmann transport, 2 runs (16 atoms): 4 s (16 bands, 48 irreducible k-points) and 5 s (18 bands, 130 irreducible k-points) on 4 vCPUs (Intel Xeon).", "Together these used 73 vCPU-minutes."]}}